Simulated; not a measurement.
{"formula": "ErIr3B2", "space_group": "P6/mmm", "property": "electric field gradients and quadrupole couplings", "method": {"name": "r²SCAN", "program": "our DFT code", "known_error": "These runs use's own PAW data, which differ from the ground state's."}, "notes": ["The gradients are for atoms at rest. Vzz is the tensor's principal value of largest size. A coupling is the size of eQVzz/h, for the isotope's tabulated quadrupole moment Q (Stone, IAEA, INDC(NDS)-0833, 2021).", "Spin–orbit coupling is left out, which can move the gradients at and beside Ir. In our tests it moved some heavy elements' by next to nothing, and Bi's in Bi₂Se₃ by over half.", "In our tests on five metals of lanthanides with 4f in the core, each relaxed in both codes, our DFT code's and VASP's gradients at atoms other than the lanthanide and Pt differed by up to a quarter, and small ones and their asymmetries by more.", "Any hyperfine field from the 4f moments of Er is left out.", "The remaining notes are on the crystal's structure and ground state.", "Er is calculated as trivalent, with its 4f electrons held in the core, so their moment and levels are left out. Its PAW file is pslibrary's, regenerated with an added f projector that was set by agreement with VASP.", "The ground state's values with spin–orbit coupling are our DFT code's without it, plus the changes that VASP finds in r²SCAN, since our DFT code can't add it with our PAW files that hold 4f electrons in the core."], "caution": "Some of these results are doubtful; see the notes after them.", "structure": {"cell": {"a": 5.426, "c": 3.115}, "sites": [["Er", "1a", 0, 0, 0], ["Ir", "3g", 0.5, 0, 0.5], ["B", "2c", "1/3", "2/3", 0]], "relaxed_in": "r²SCAN", "starting_structure": "a calculated one from the Materials Project"}, "values": {"sites": {"Er": {"Vzz_1e21_V_per_m2": null}, "Ir": {"Vzz_1e21_V_per_m2": 17.0, "asymmetry": 0.49, "Vzz_axis": "along c", "isotope": "191Ir", "quadrupole_coupling_size_MHz": 335, "highest_NQR_line_MHz": 174}, "B": {"Vzz_1e21_V_per_m2": -0.33, "asymmetry": 0.0, "isotope": "11B", "quadrupole_coupling_size_MHz": 0.325, "highest_NQR_line_MHz": 0.162}}}, "ground_state": {"method": "r²SCAN", "program": "our DFT code", "energy_above_hull_meV_per_atom": 5, "magnetic_order_without_4f_moments": "none"}, "notes_on_the_results": {"notes": ["In 10²¹ V/m², Vzz comes out as +15.3 (asymmetry 0.00) at Er. That isn't given as a value, since the 4f electrons are frozen as a round shell, which leaves out their own gradient.", "By Löwdin's projections in our DFT code, Ir's d orbitals hold 7.86 electrons, and dxy + dx²−y² − (dxz + dyz)/2 − dz² is +0.07, with z along the axis of Vzz. These counts move charge from anions to cations, so they compare only between sites with like neighbours, and to about 0.03 electron. A positive imbalance makes Vzz more positive, but uneven p orbitals, which aren't counted, often outweigh it.", "The gradient at Ir is less sure than the known error says.", "At B, a coarser mesh of k-points may change the gradient by up to a quarter, or by 0.04 × 10²¹ V/m² where it is small."]}, "run_times": {"this_property": ["Our DFT code, r²SCAN single point with electric field gradients (6 atoms, 5,850 k-points): 27 s on 4 vCPUs (Intel Xeon).", "Our DFT code, r²SCAN single point with electric field gradients on a coarser k-mesh as a check (6 atoms, 2,880 k-points): 10 s on 4 vCPUs (AMD EPYC).", "Our DFT code, r²SCAN single point (6 atoms, 1,296 k-points): 12 s on 4 vCPUs (AMD EPYC).", "Together these used 3.3 vCPU-minutes."]}}